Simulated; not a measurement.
{"formula": "BaTeSe", "space_group": "Imm2", "property": "band gap", "method": {"name": "HSE06, without phonons or spin–orbit coupling, but for the values that name the coupling", "program": "dft", "known_error": "In our tests HSE06 closed several narrow gaps, of up to 0.3 eV, and an optical one of 0.75 eV. A zero can also be false where the real crystal has a lower symmetry."}, "notes": ["The calculation keeps the crystal's symmetry, so it could miss a gap that needs orbitals or charges to order, or atoms to pair."], "values": {"band_gap_eV": 0.0, "band_gap_with_spin_orbit_eV": 0.0}, "structure": {"cell": {"a": 4.401, "b": 5.504, "c": 17.458}, "sites": [["Ba", "2a", 0, 0, 0], ["Ba", "2a", 0, 0, 0.2821], ["Te", "2a", 0, 0, 0.4767], ["Te", "2a", 0, 0, 0.6512], ["Se", "2a", 0, 0, 0.8092], ["Se", "2b", 0, 0.5, 0.6439]], "relaxed_in": "r²SCAN+rVV10", "starting_structure": "a calculated one from the Alexandria database"}, "ground_state": {"method": "r²SCAN+rVV10", "program": "dft", "energy_above_hull_meV_per_atom": 101, "band_gap_eV": 0.0, "band_gap_with_spin_orbit_eV": 0.0, "magnetic_order": "none"}, "notes_on_the_results": {"notes": ["When HSE06 is made self-consistent with spin–orbit coupling, there is still no gap."]}, "run_times": {"this_property": ["HSE06 single point with band energies (6 atoms, 72 k-points, bands at 6 k-points): 25 s on 16 vCPUs (AMD EPYC).", "r²SCAN+SOC single point with band energies (6 atoms, 120 k-points, with a search for the band edges over many further k-points): 19 s on 16 vCPUs (AMD EPYC).", "HSE06+SOC single point with band energies (6 atoms, 72 k-points, bands at 3 k-points): 4.3 min on 16 vCPUs (AMD EPYC).", "r²SCAN single point, 2 runs (6 atoms): 9 s (48 k-points) and 38 s (405 k-points) on 4 vCPUs.", "r²SCAN single point with band energies (6 atoms, 240 k-points, bands at 176 k-points): 12 s on 16 vCPUs (AMD EPYC).", "Together these used 88 vCPU-minutes."]}}